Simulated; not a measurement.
{"title": "Zn dissolved in hexagonal VN", "series": ["Guests in hexagonal VN, between the sites", "Guests in hexagonal VN, on the N site", "Guests in hexagonal VN, on the V site", "Zn in conducting nitrides, between the sites", "Zn in conducting nitrides, on a metal's site", "Zn in conducting nitrides, on a non-metal's site"], "method": "Plane-wave PAW DFT in our DFT code, in a neutral periodic cell of the ideal crystal, of fixed size, at 0 K, with no zero-point energy or spin–orbit coupling. The learned potential PET-OMat-S 1.0 proposed starting structures, and gives none of the values. r²SCAN relaxed them with quicker settings: a 2×2×2 k-mesh, a smearing of 0.2 eV, coarser grids, larger cores for a host's late metals, and plane waves that fade out around 390 eV. r²SCAN's energies are single points at those structures, on a 6×6×6 mesh (interpolated from a coarser one) with that cutoff at 510 eV and a search for lower electronic and magnetic states, and are extrapolated from a smearing of 0.1 eV to none. PBEsol, RPBE and optB86b-vdW gave single points on the coarse mesh, with spin only where r²SCAN has moments and with those structures stretched to each one's own lattice, and take r²SCAN's correction for the mesh.", "definitions": "A solution energy is that of putting one guest atom in the crystal, and is positive where that costs energy. The guest comes from hexagonal close-packed Zn. A removed host atom goes to a reservoir at either of two limits. Each is where the host meets that pure element (body-centred cubic V; N₂ gas) or, if that comes first, where the other element's vacancies cost nothing. Each method has its own limits, which are named as in r²SCAN. These are outer bounds, which ignore antisites, the host's other compounds and any that the guest would form. A relaxation volume is by how much the defect would swell the crystal at a fixed shape (which the bulk modulus also assumes), from the cell's pressure. The strain energy is roughly what that swelling would take off the solution energy, and hasn't been taken off. A route's highest saddle includes the making of any vacancy, and so is its activation energy in equilibrium, along its easiest direction. Routes and sites that aren't listed aren't compared, and may be lower.", "known_errors": "These solution energies haven't been checked against measurements. Interstitials' barriers in compounds haven't been checked against measurements. In compounds, activation energies were on average 51% off the measured ones, and 9 of 10 were too high. That misses our mark for the values. In tests, a final mesh 1.6 times as dense moved 9 solution energies by 0.03 eV on average (0.9% of their size, and 0.06 eV at most). Cells of twice the size moved 15 solution energies by 0.05 eV on average (1.4% of their size, and 0.19 eV at most). VASP in our DFT code's place moved 9 solution energies by 0.01 eV on average (0.3% of their size, and 0.03 eV at most).", "doubts": ["Some of these results are doubtful; see the notes after them."], "host": {"name": "hexagonal VN", "structure": "WC type", "space_group": "P-6m2 (187)", "r²SCAN lattice constants, Å": [2.728, 2.728, 2.633], "r²SCAN bulk modulus, GPa": 359, "supercell": "128 sites, at least 10.53 Å from their images", "formation energy, eV per atom": {"r²SCAN": -1.35, "PBEsol": -1.38, "RPBE": -0.97, "optB86b-vdW": -1.37}, "r²SCAN mean Bader charges, e": {"V": 1.49, "N": -1.49}, "r²SCAN chemical potentials, in eV from the pure elements'": {"V-rich": {"V": 0.0, "N": -2.71}, "N-rich": {"V": -2.71, "N": 0.0}}}, "sites": {"on the V site": {"solution energy, eV": {"against pure V": {"r²SCAN": 4.77, "PBEsol": 4.86, "RPBE": 4.59, "optB86b-vdW": 4.8}, "V-rich": {"r²SCAN": 4.77, "PBEsol": 4.86, "RPBE": 4.59, "optB86b-vdW": 4.8}, "N-rich": {"r²SCAN": 2.06, "PBEsol": 2.1, "RPBE": 2.64, "optB86b-vdW": 2.07}}, "agreement": "r²SCAN, PBEsol, RPBE and optB86b-vdW put its value against pure V from 4.59 to 4.86 eV, a spread of 6% of r²SCAN's value.", "in r²SCAN": {"guest's nearest atoms' distances, Å": {"N": [2.14, 2.14, 2.15, 2.15, 2.15, 2.15], "V": [2.61, 2.61, 2.74, 2.74, 2.74, 2.74, 2.75, 2.75]}, "guest's Bader charge, e": 1.03, "guest's Bader volume, Å³": 8.3, "guest's moment, μB": 0.03, "relaxation volume, Å³": 2.9, "those distances in the perfect crystal, Å": {"N": [2.05, 2.05, 2.05, 2.05, 2.05, 2.05], "V": [2.63, 2.63]}, "guest's distance from the site, Å": 0.0, "largest move of a host atom, Å": 0.09, "strain energy of the fixed cell, eV": 0.01, "atoms around the guest (x y z from it, Å)": "N 1.43 -0.82 1.37; N 1.43 -0.82 -1.37; N -1.43 -0.82 1.37; N -1.43 -0.82 -1.37; N 0.00 1.65 -1.37; N 0.00 1.65 1.37; V 0.00 0.00 -2.61; V 0.00 0.00 2.61; V 1.38 -2.37 0.00; V -1.38 -2.37 0.00; V 2.74 -0.01 0.00; V 1.36 2.38 0.00; V -2.75 -0.01 0.00; V -1.36 2.38 0.00; N 0.00 -3.14 1.31; N 0.00 -3.14 -1.31; N 2.72 1.57 -1.31; N 2.72 1.57 1.31; N -2.72 1.57 -1.31; N -2.72 1.57 1.31"}}, "on the N site": {"solution energy, eV": {"against pure N": {"r²SCAN": 9.38, "PBEsol": 9.44, "RPBE": 8.47, "optB86b-vdW": 9.27}, "V-rich": {"r²SCAN": 6.67, "PBEsol": 6.68, "RPBE": 6.53, "optB86b-vdW": 6.54}, "N-rich": {"r²SCAN": 9.38, "PBEsol": 9.44, "RPBE": 8.47, "optB86b-vdW": 9.27}}, "agreement": "r²SCAN, PBEsol, RPBE and optB86b-vdW put its value against pure N from 8.47 to 9.44 eV, a spread of 10% of r²SCAN's value.", "in r²SCAN": {"guest's nearest atoms' distances, Å": {"V": [2.22, 2.22, 2.22, 2.22, 2.22, 2.22], "N": [2.63, 2.64, 2.74, 2.74, 2.75, 2.75, 2.75, 2.75]}, "guest's Bader charge, e": -0.35, "guest's Bader volume, Å³": 11.1, "guest's moment, μB": 0.25, "relaxation volume, Å³": 12.0, "those distances in the perfect crystal, Å": {"V": [2.05, 2.05, 2.05, 2.05, 2.05, 2.05], "N": [2.63, 2.63]}, "guest's distance from the site, Å": 0.0, "largest move of a host atom, Å": 0.17, "strain energy of the fixed cell, eV": 0.15, "atoms around the guest (x y z from it, Å)": "V -1.49 0.86 -1.40; V -1.49 0.86 1.40; V 0.00 -1.72 -1.40; V 0.00 -1.72 1.40; V 1.49 0.86 -1.40; V 1.49 0.86 1.40; N 0.00 0.00 -2.63; N 0.00 0.00 2.64; N -2.74 0.02 0.00; N -1.35 -2.39 0.00; N -1.39 2.37 0.00; N 1.39 2.37 0.00; N 1.36 -2.39 0.00; N 2.75 0.02 0.00; V -2.72 -1.57 -1.32; V -2.72 -1.57 1.32; V 0.00 3.15 -1.32; V 0.00 3.15 1.32; V 2.73 -1.57 -1.32; V 2.73 -1.57 1.32"}}, "added, as an interstitial": {"solution energy, eV": {"r²SCAN": 9.81, "PBEsol": 9.85, "RPBE": 9.6, "optB86b-vdW": 9.73}, "agreement": "r²SCAN, PBEsol, RPBE and optB86b-vdW put it from 9.60 to 9.85 eV, a spread of 3% of r²SCAN's value.", "in r²SCAN": {"form": "The guest lies off the sites, 1.57 Å from the nearest.", "guest's nearest atoms' distances, Å": {"N": [1.79, 1.79, 1.79], "V": [2.22, 2.22, 2.22, 2.22, 2.22, 2.22]}, "guest's Bader charge, e": 0.3, "guest's Bader volume, Å³": 8.0, "guest's moment, μB": 0.0, "relaxation volume, Å³": 16.6, "atoms around the guest (x y z from it, Å)": "N -1.55 0.89 0.00; N 0.00 -1.79 0.00; N 1.55 0.89 0.00; V 1.49 -0.86 1.40; V -1.49 -0.86 1.40; V 0.00 1.72 1.40; V 1.49 -0.86 -1.40; V 0.00 1.72 -1.40; V -1.49 -0.86 -1.40; N -1.38 0.80 2.65; N 0.00 -1.60 2.65; N 1.38 0.80 2.65; N -1.38 0.80 -2.65; N 0.00 -1.60 -2.65; N 1.38 0.80 -2.65; N 2.76 -1.59 0.00; N -2.76 -1.59 0.00; N 0.00 3.19 0.00; V -2.77 1.60 1.34; V 0.00 -3.20 1.34; V -2.77 1.60 -1.34; V 2.77 1.60 1.34", "strain energy of the fixed cell, eV": 0.28}}}, "compared": {"V-rich": {"lowest of these sites": {"r²SCAN": "V site", "PBEsol": "V site", "RPBE": "V site", "optB86b-vdW": "V site"}, "each route's highest saddle over the guest on its lowest site, eV": {"as an interstitial": {"r²SCAN": 7.43, "PBEsol": 7.52, "RPBE": 7.2, "optB86b-vdW": 7.28}, "by V vacancies": {"r²SCAN": 6.66, "PBEsol": 7.06, "RPBE": 6.03, "optB86b-vdW": 6.84}, "by N vacancies": {"r²SCAN": 5.78, "PBEsol": 5.34, "RPBE": 5.22, "optB86b-vdW": 5.25}}, "lowest of these routes": {"r²SCAN": "by N vacancies", "PBEsol": "by N vacancies", "RPBE": "by N vacancies", "optB86b-vdW": "by N vacancies"}}, "N-rich": {"lowest of these sites": {"r²SCAN": "V site", "PBEsol": "V site", "RPBE": "V site", "optB86b-vdW": "V site"}, "each route's highest saddle over the guest on its lowest site, eV": {"as an interstitial": {"r²SCAN": 10.14, "PBEsol": 10.28, "RPBE": 9.15, "optB86b-vdW": 10.01}, "by V vacancies": {"r²SCAN": 3.95, "PBEsol": 4.31, "RPBE": 4.08, "optB86b-vdW": 4.11}, "by N vacancies": {"r²SCAN": 13.9, "PBEsol": 13.62, "RPBE": 11.06, "optB86b-vdW": 13.45}}, "lowest of these routes": {"r²SCAN": "by V vacancies", "PBEsol": "by V vacancies", "RPBE": "by V vacancies", "optB86b-vdW": "by V vacancies"}}}, "notes_on_the_results": {"doubts": ["The final run for the guest on the N site fell 0.24 eV into another electronic or magnetic state, and the atoms weren't relaxed again.", "The route by V vacancies has doubts, which its own record lists.", "The route by N vacancies has doubts, which its own record lists."]}, "run_times": ["r²SCAN relaxation of the perfect supercell, in our DFT code (128 atoms): 50 s on 16 vCPUs (AMD EPYC).", "r²SCAN single points at the full cutoff, on the fine mesh with a search for lower electronic states, and on the coarse mesh, in our DFT code (128 atoms): 379 s on 32 vCPUs (AMD EPYC).", "single points in PBEsol, RPBE, optB86b-vdW, in our DFT code (128 atoms): 97 s on 8 vCPUs (AMD EPYC).", "relaxations of a reference crystal or molecule in each functional, in our DFT code, 8 runs (1 to 2 atoms): 7 to 26 s each on 8 vCPUs (AMD EPYC).", "a search for single sites' forms with the learned potential PET-OMat-S 1.0, which only proposes structures, 2 runs (128 atoms): 65 to 69 s each on 4 vCPUs (AMD EPYC).", "r²SCAN relaxations of one site, in our DFT code, 2 runs (128 atoms): 80 to 118 s each on 8 vCPUs (AMD EPYC 9755).", "r²SCAN single points at the full cutoff, on the fine mesh with a search for lower electronic states, and on the coarse mesh, in our DFT code, 5 runs (128 to 129 atoms): 34 to 90 s each on one H100.", "single points in PBEsol, RPBE, optB86b-vdW, in our DFT code, 3 runs (128 to 129 atoms): 29 to 45 s each on one H100.", "a search for forms and paths with the learned potential PET-OMat-S 1.0, which only proposes structures (129 atoms): 1,651 s on 8 vCPUs (AMD EPYC).", "a stretch of the search for the lowest path, which is many r²SCAN relaxations and elastic bands, in our DFT code (129 atoms): 181 s on one H100."]}